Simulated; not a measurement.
{"formula": "Ba5MgAu2", "space_group": "I4/mcm", "property": "electric field gradients and quadrupole couplings", "method": {"name": "r²SCAN", "program": "dft", "known_error": "These runs use the DFT code's usual PAW data, as the ground state did."}, "notes": ["The gradients are for atoms at rest. Vzz is the tensor's principal value of largest size. A coupling is the size of eQVzz/h, for the isotope's tabulated quadrupole moment Q (Stone, IAEA, INDC(NDS)-0833, 2021). A site's number counts its element's sites in the structure's order.", "Spin–orbit coupling is left out, which can move the gradients at and beside Au. In our tests it moved some heavy elements' by next to nothing, and Bi's in Bi₂Se₃ by over half.", "The gradients are those of the magnetic state, whose order, uneven filling of the orbitals or slight distortion can give a site a gradient or an asymmetry that the structure's symmetry forbids. Where it makes a site's atoms differ, the largest is given. An NQR line leaves out the hyperfine field of that order, which would split it.", "The remaining notes are on the crystal's structure and ground state.", "r²SCAN can give a metal moments that are too large, or that the real one lacks, and can choose the wrong order."], "caution": "Some of these results are doubtful; see the notes after them.", "values": {"sites": {"Ba1": {"Vzz_1e21_V_per_m2": 1.28, "asymmetry": 0.0, "isotope": "137Ba", "quadrupole_coupling_size_MHz": 7.32, "highest_NQR_line_MHz": 3.66}, "Ba2": {"Vzz_1e21_V_per_m2": 1.59, "asymmetry": 0.47, "isotope": "137Ba", "quadrupole_coupling_size_MHz": 9.07, "highest_NQR_line_MHz": 4.7}, "Mg": {"Vzz_1e21_V_per_m2": -0.57, "asymmetry": 0.0, "isotope": "25Mg", "quadrupole_coupling_size_MHz": 2.74, "highest_NQR_line_MHz": 0.821}, "Au": {"Vzz_1e21_V_per_m2": 6.63, "asymmetry": 0.17, "Vzz_axis": "along c", "isotope": "197Au", "quadrupole_coupling_size_MHz": 87.6, "highest_NQR_line_MHz": 44.0}}}, "structure": {"cell": {"a": 9.114, "c": 16.385}, "sites": [["Ba", "4c", 0, 0, 0], ["Ba", "16l", 0.1612, 0.6612, 0.1332], ["Mg", "4a", 0, 0, 0.25], ["Au", "8h", 0.364, 0.864, 0]], "relaxed_in": "r²SCAN", "starting_structure": "a calculated one from the Alexandria database"}, "ground_state": {"method": "r²SCAN", "program": "dft", "energy_above_hull_meV_per_atom": 20, "magnetic_order": "ferromagnetic", "kind_of_order_is_decided_in_this_method": false}, "notes_on_the_results": {"notes": ["The gradient at Au is less sure than the known error says. Those of linear gold(I) were 11 to 38% too small, and those of square-planar gold(III) up to 1.9 mm/s off, most of all where the measured one is near zero.", "At Ba1, Ba2 and Mg, a coarser mesh of k-points may change the gradient by up to a quarter, or by 0.04 × 10²¹ V/m² where it is small."]}, "run_times": {"this_property": ["r²SCAN single point with electric field gradients (16 atoms, 288 k-points, spin-polarised): 2.2 min on 16 vCPUs (Intel Xeon).", "r²SCAN single point with electric field gradients on a coarser k-mesh as a check (16 atoms, 147 k-points, spin-polarised): 4.5 min on 4 vCPUs (Intel Xeon).", "Together these used 53 vCPU-minutes."]}}